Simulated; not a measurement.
{"formula": "KCuP2Se5", "space_group": "P2_1/c", "property": "Bader charges", "method": {"name": "r²SCAN+rVV10, with Bader's analysis of the density", "program": "our DFT code", "known_error": "In our tests on over 100 crystals, our DFT code's and VASP's mean charges of an element differed by 0.01 e in the median, and by about 0.3 e at most, in perchlorates, where our DFT code's match a calculation with all the electrons."}, "notes": ["Sites are numbered by element in the order of the structure's list, and are given only where an element's atoms differ by 0.05 e or more.", "A Bader charge is not an oxidation state: in a salt it's usually smaller, and in an alloy it also counts how the atoms share the space.", "Our own script averages the atoms' charges, and gives any maximum of the density on a bond between two like atoms of a non-metal or metalloid to those atoms.", "The remaining notes are on the crystal's structure and ground state.", "r²SCAN+rVV10 puts Cu's and Ag's filled d levels too high, so such a compound's gap is typically 0.6 to 1.1 eV too narrow, and can close."], "structure": {"cell": {"a": 10.588, "b": 7.721, "c": 13.062, "beta": 120.96}, "sites": [["K", "4e", 0.1201, 0.1314, 0.2217], ["Cu", "4e", 0.3578, 0.6618, 0.1698], ["P", "4e", 0.305, 0.6542, 0.4205], ["P", "4e", 0.3262, 0.0657, 0.042], ["Se", "4e", 0.115, 0.1871, 0.963], ["Se", "4e", 0.1956, 0.5661, 0.2386], ["Se", "4e", 0.2056, 0.6298, 0.9597], ["Se", "4e", 0.4277, 0.5324, 0.7258], ["Se", "4e", 0.4613, 0.2414, 0.5049]], "relaxed_in": "r²SCAN+rVV10", "starting_structure": "a calculated one from the Materials Project"}, "values": {"mean_charges_e": {"K": 0.83, "Cu": 0.43, "P": 0.4, "Se": -0.41}, "charges_of_unlike_sites_e": {"Se1": -0.49, "Se2": -0.46, "Se3": -0.45, "Se4": -0.44, "Se5": -0.23}, "mean_basin_volumes_Å3": {"K": 21.7, "Cu": 14.9, "P": 15.3, "Se": 32.3}}, "ground_state": {"method": "r²SCAN+rVV10", "program": "our DFT code", "energy_above_hull_meV_per_atom": 0, "magnetic_order": "none"}, "run_times": {"this_property": ["Our DFT code, r²SCAN+rVV10 single point with Bader charges (36 atoms, 48 k-points): 54 s on 16 vCPUs (AMD EPYC)."]}}